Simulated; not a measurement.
{"formula": "CaMgAsCl", "space_group": "R-3m", "property": "refractive index and optical absorption", "method": {"name": "r²SCAN+rVV10 by independent particles, moved to HSE06's gap, without excitons, local fields, phonons or spin–orbit coupling", "program": "dft", "known_error": "In our tests on 54 crystals with direct gaps over 1.2 eV, it missed the refractive index measured below the gap by 3% on average, while Abbe numbers were about a quarter too high, and absorption near the edge was often only half the measured."}, "notes": ["Local fields would lower the index and the absorption most for light polarised perpendicular to its layers. In our tests on four layered semiconductors, that index less the one within the layers was 0.2 to 0.6 too high, so a large birefringence may be half the real one, and a small one many times too small or of the wrong sign.", "The onsets share the error of HSE06's gap. In our tests on 150 semiconductors to which it gave 1 to 4 eV, HSE06 missed the measured gap by 0.3 eV on average, and was up to about 1 eV too narrow in ionic ones.", "Coordinates of k are in the reciprocal axes of the conventional cell.", "The remaining notes are on the crystal's structure and ground state.", "The gap in r²SCAN+rVV10 is typically 20 to 30% too narrow, by our tests."], "caution": "Some of these results are doubtful; see the notes after them.", "values": {"refractive_index_at_long_wavelengths": 2.34, "electronic_permittivity": 5.46, "refractive_index_at_589_nm": 2.5, "refractive_index_at_589_nm_by_polarisation": {"across c": 2.52, "along c": 2.46}, "birefringence_at_long_wavelengths": 0.037, "birefringence_at_589_nm": 0.063, "abbe_number": 10, "onset_of_direct_absorption_at_1_per_μm_eV": 3.39, "onset_above_band_gap_eV": 0.76, "onset_of_direct_absorption_at_10_per_μm_eV": 3.85, "direct_absorption_at_589_nm_per_μm": 0, "efficiency_of_an_ideal_solar_cell_0.5_μm_thick_by_direct_absorption_percent": 1.3}, "structure": {"cell": {"a": 4.305, "c": 36.387}, "sites": [["Ca", "6c", 0, 0, 0.0985], ["Mg", "6c", 0, 0, 0.3073], ["As", "6c", 0, 0, 0.3822], ["Cl", "6c", 0, 0, 0.201]], "relaxed_in": "r²SCAN+rVV10", "starting_structure": "a calculated one from the Alexandria database"}, "ground_state": {"method": "r²SCAN+rVV10", "program": "dft", "energy_above_hull_meV_per_atom": 20, "magnetic_order": "none"}, "notes_on_the_results": {"notes": ["Every transition is moved up by 0.29 eV, which makes the least direct gap 3.28 eV, as in HSE06. The band gap in HSE06 is 2.64 eV, and without phonons nothing is absorbed between the two.", "The transition across r²SCAN+rVV10's least direct gap, at the zone-boundary point k = (0, 0.5, 1), is forbidden or nearly so: its Kane energy 2|p|²/m is under 0.01 eV. The first transition at that point whose mean Kane energy is 1 eV or more lies 0.63 eV higher.", "Some polarisation reaches 1 per μm at 3.38 eV, and at 3.66 eV all of them do, a spread of 0.28 eV. By axis, it is first reached at 3.38 eV across c and 3.66 eV along c.", "Up to 10 eV, the mean ε₂, smoothed by 0.1 eV, has peaks of 12 at 4.2 eV, 11 at 5.7 eV and 3.3 at 9.0 eV.", "Sunlight (AM1.5G) offers 4.6 mA/cm² above the band gap of 2.64 eV, of which a film 500 nm thick on a mirror, with no reflection at its front, absorbs 0.6 by direct transitions. With only the radiative loss of a perfect absorber with that gap, a film's efficiency would be 1.3%. With so indirect a gap a real film also absorbs with a phonon's help, as silicon does, and could be far more efficient.", "Spin–orbit coupling, which is left out, narrows the band gap by 0.09 eV, and may move the onsets by as much."]}, "run_times": {"this_property": ["HSE06 single point with band energies (8 atoms, 64 k-points, bands at 2 k-points): 32 s on 16 vCPUs (Intel Xeon).", "r²SCAN+rVV10 single point with independent-particle optics (8 atoms, 100 k-points, 89 bands, k·p interpolation between the k-points): 30 s on 4 vCPUs (Intel Xeon).", "r²SCAN+rVV10 single point with independent-particle optics (8 atoms, 100 k-points, 1 k-point for the optics, 27 empty bands): 15 s on 4 vCPUs (Intel Xeon).", "Together these used 12 vCPU-minutes."]}}